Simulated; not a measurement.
{"series": "SiH4* + Cl* → SiH3* + HCl* on PtSi(011)", "what_changes": "the layer that covers the face", "about": "These values are gathered from the members' own records, and the series may have further members that aren't given here. A pair of members is compared in the methods that have both. The methods disagree on it if two put it in opposite orders, each by more than any stated margin, and it's otherwise too close to tell if one is within that margin. Signs are counted likewise. A percentage is null where the mean size is within the margin. Agreement between methods doesn't show that they're right.", "quantities": [{"quantity": "the top above the reactants, in eV", "methods_and_checks": ["Plane-wave PAW DFT. rev-vdW-DF2 made the structures and vibrations, from starts that learned potentials proposed, and r²SCAN+rVV10, optB88-vdW and RPBE are single points on those structures. optB88-vdW is close kin to rev-vdW-DF2, so their agreement shows little. RPBE has no dispersion, so it binds large fragments too weakly, to the slab and to each other. A star marks what is adsorbed. Energies are electronic, with no zero-point energy unless they say so. PET-MAD ran with D3 dispersion. A covered cell keeps its whole layer, and no barrier to getting through that is counted. Against 15 barriers of small molecules on Ru, Rh, Ir and NiAl, derived from measurements (three are those of functionals that match molecular beams, one of them RPBE), the mean absolute error was 0.41 eV (46% of the mean size) in rev-vdW-DF2, 0.50 (55%) in r²SCAN+rVV10, 0.35 (39%) in optB88-vdW and 0.16 (18%) in RPBE. On average rev-vdW-DF2 put the 7 from the gas 0.56 eV (77%) too low, the 5 splittings on the surface 0.29 eV (31%) too low and the 3 recombinations 0.28 eV (22%) too high. In rev-vdW-DF2, 29 differences between them of over 0.2 eV (0.87 on average) were 58% off, and 86% had the right sign. So rev-vdW-DF2 missed our pass mark (0.2 eV and 25%, with differences under 50% off and 85% right in sign). RPBE met it. Trends between faces are barely tested. No measured case had a halogen, a precursor or a large ligand, or was on Mo or a silicide. That check is of clean faces. Among spectators only two values were checked, water's binding among O on Ru and CO's barrier to burning among O on Rh (with 0.44 of a layer, against the measured 0.5), and the mean absolute error was 0.18 eV (20% of the mean size) in rev-vdW-DF2, 0.33 (37%) in r²SCAN+rVV10, 0.18 (21%) in optB88-vdW and 0.27 (30%) in RPBE. These are too few for a pass."], "members": [{"member": "none", "rev-vdW-DF2": 1.39, "r²SCAN+rVV10": 1.39, "optB88-vdW": 1.54, "RPBE": 1.52}, {"member": "Cl*, 10 in the cell, or 6.3 a nm²", "note": "On the lowest proposed path DFT couldn't converge this step's saddle, so the barrier is only an estimate, which may be too high or too low. Its own record lists doubts. ", "rev-vdW-DF2": 0.7, "r²SCAN+rVV10": 0.74, "optB88-vdW": 0.89, "RPBE": 1.34}], "agreement": {"margin": 0.05, "all methods but RPBE": {"on_each_member's_sign": {"agree": 2, "disagree": 0}, "on_each_pair's_order": {"agree": 1, "disagree": 0}}, "all methods": {"on_each_member's_sign": {"agree": 2, "disagree": 0}, "on_each_pair's_order": {"agree": 1, "disagree": 0}}, "r²SCAN+rVV10 against rev-vdW-DF2": {"on_each_member's_sign": {"agree": 2, "disagree": 0}, "on_each_pair's_order": {"agree": 1, "disagree": 0}, "mean_difference": 0.02, "mean_absolute_difference_as_percent_of_the_mean_size": 1.9, "mean_absolute_difference_in_changes_between_members_as_percent_of_their_mean_size": 5.8}, "optB88-vdW against rev-vdW-DF2": {"on_each_member's_sign": {"agree": 2, "disagree": 0}, "on_each_pair's_order": {"agree": 1, "disagree": 0}, "mean_difference": 0.17, "mean_absolute_difference_as_percent_of_the_mean_size": 16.3, "mean_absolute_difference_in_changes_between_members_as_percent_of_their_mean_size": 5.8}, "RPBE against rev-vdW-DF2": {"on_each_member's_sign": {"agree": 2, "disagree": 0}, "on_each_pair's_order": {"agree": 1, "disagree": 0}, "mean_difference": 0.385, "mean_absolute_difference_as_percent_of_the_mean_size": 36.8, "mean_absolute_difference_in_changes_between_members_as_percent_of_their_mean_size": 73.9}}}]}